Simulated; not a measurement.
{"formula": "KHgZnF6", "space_group": "P-31c", "property": "Bader charges", "method": {"name": "r²SCAN, with Bader's analysis of the density", "program": "our DFT code", "known_error": "In our tests on over 100 crystals, our DFT code's and VASP's mean charges of an element differed by 0.01 e in the median, and by about 0.3 e at most, in perchlorates, where our DFT code's match a calculation with all the electrons."}, "notes": ["A Bader charge is not an oxidation state: in a salt it's usually smaller, and in an alloy it also counts how the atoms share the space.", "Our own script averages the atoms' charges, and gives any maximum of the density on a bond between two like atoms of a non-metal or metalloid to those atoms.", "Electrons between the atoms, as in an electride, count as an atom's unless the density has a maximum there.", "The values leave out spin–orbit coupling.", "The remaining notes are on the crystal's structure and ground state.", "Without a U, r²SCAN can turn an insulating oxide or halide with moments into a metal.", "r²SCAN can give a metal moments that are too large, or that the real one lacks, and can choose the wrong order."], "caution": "The crystal's structure or ground state is in some doubt; see the notes after the results.", "values": {"mean_charges_e": {"K": 0.92, "Hg": 1.52, "Zn": 1.57, "F": -0.67}, "mean_basin_volumes_Å3": {"K": 21.0, "Hg": 17.2, "Zn": 8.2, "F": 16.7}}, "structure": {"cell": {"a": 5.665, "c": 10.934}, "sites": [["K", "2b", 0, 0, 0], ["Hg", "2c", "1/3", "2/3", 0.25], ["Zn", "2d", "2/3", "1/3", 0.25], ["F", "12i", 0.0266, 0.3887, 0.6479]], "relaxed_in": "r²SCAN", "starting_structure": "a calculated one from the Alexandria database"}, "ground_state": {"method": "r²SCAN", "program": "our DFT code", "energy_above_hull_meV_per_atom": 75, "magnetic_order": "ferromagnetic", "kind_of_order_is_decided_in_this_method": false}, "notes_on_the_results": {"notes": ["The basins leave out 4% of the cell, where the density is under 0.001 electrons per bohr³.", "The remaining notes are on the crystal's structure and ground state.", "The magnetic order is undecided, since the lowest states are too close to rank with confidence.", "The Hg ions lie on a symmetry axis and, by a rough count from the net moment, may have their d level partly filled. Uniform strains that split it led to no clearly lower state, but no run started from a Jahn–Teller distortion that alternates from ion to ion. So r²SCAN could have missed a gap that needs such a distortion, or an order of the orbitals or charges."]}, "run_times": {"this_property": ["Our DFT code, r²SCAN single point with Bader charges (18 atoms, 405 k-points, spin-polarised): 61 s on 16 vCPUs (Intel Xeon)."]}}